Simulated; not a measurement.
{"formula": "Pd6Cu2Zn", "space_group": "Fmmm", "property": "plasma frequency and Fermi velocity", "method": {"name": "r²SCAN", "program": "The DFT code and BoltzTraP2 26.3.1", "known_error": "In our tests on 28 metals, its plasma frequencies missed the measured ones by 13% in the median and were mostly too high, most of all in the magnets Fe and FeSn, at 1.7 and 2.6 times the measured."}, "notes": ["BoltzTraP2 interpolated the bands from 1781 irreducible k-points. The sums over the Fermi surface are at 300 K, without spin–orbit coupling. The plasma frequency is Drude's, unscreened. All electrons are taken to have one mean free path λ, which isn't calculated. Correlations that make electrons heavier are left out."], "structure": {"cell": {"a": 3.936, "b": 10.8, "c": 11.817}, "sites": [["Pd", "8h", 0, 0.343, 0], ["Pd", "16m", 0, 0.1585, 0.1663], ["Cu", "8i", 0, 0, 0.3302], ["Zn", "4a", 0, 0, 0]], "relaxed_in": "r²SCAN", "starting_structure": "a calculated one from the Alexandria database"}, "values": {"plasma_frequency_eV": 6.0, "rms_fermi_velocity_1e5_m_per_s": 5.74, "resistivity_times_mean_free_path_1e-16_ohm_m2": 9.12, "lowest_plasma_frequency_eV": 5.5, "highest_plasma_frequency_eV": 6.32, "resistivity_times_mean_free_path_along_best_axis_1e-16_ohm_m2": 8.01, "resistivity_times_mean_free_path_along_worst_axis_1e-16_ohm_m2": 12.1}, "ground_state": {"method": "r²SCAN", "program": "dft", "energy_above_hull_meV_per_atom": 6, "magnetic_order": "none"}, "notes_on_the_results": {"notes": ["The plasma frequency is 6.32 eV along a, 6.14 along c and 5.50 along b, with a root mean square of 6.00. On their own k-mesh, these sums have 0.58 states per eV and atom at the Fermi level.", "The resistivity times λ is 8.01 × 10⁻¹⁶ Ω m² along a, 8.24 along c and 12.1 along b, with a harmonic mean of 9.12."]}, "run_times": {"this_property": ["r²SCAN single point with band energies (9 atoms, 375 k-points, bands at 121 k-points): 29 s on 4 vCPUs (AMD EPYC).", "r²SCAN single point with band energies, 7 runs (9 atoms, 375 k-points): from 11 s to 21 s (both of those: bands at 320 k-points) on 16 vCPUs (AMD EPYC), summing to 2.0 min.", "BoltzTraP2, band interpolation and Boltzmann transport, 4 runs (9 atoms, 8 bands): from 13 s (121 irreducible k-points) to 28 s (1,781 irreducible k-points) on 4 vCPUs (AMD EPYC), summing to 68 s.", "Together these used 38 vCPU-minutes."]}}